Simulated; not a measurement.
{"formula": "Bi2O3", "space_group": "P31c", "property": "piezoelectric response", "method": {"name": "r²SCAN, from the Berry phases and stresses of strained cells, the Born charges and the vibrations at Γ, at 0 K", "program": "dft", "known_error": "In our tests of r²SCAN on three crystals like wurtzite, d₃₃ was 2 to 20% from the measured one, and a soft crystal's coefficients, or those whose electrons' and atoms' parts largely cancel, can be much further off."}, "notes": ["The coefficients are the independent ones of one domain, in Voigt's notation, with x along a and y in the plane of a and b. e is for a held strain, and d for a free crystal.", "The values leave out spin–orbit coupling.", "The remaining notes are on the crystal's structure and ground state.", "With spin–orbit coupling a gap in r²SCAN is usually too narrow, so it needn't be nearer the real one than the gap without."], "caution": "Some of these results are doubtful; see the notes after them.", "structure": {"cell": {"a": 7.803, "c": 6.087}, "sites": [["Bi", "2b", "1/3", "2/3", 0], ["Bi", "6c", 0.1435, 0.3413, 0.4979], ["O", "6c", 0.0807, 0.4922, 0.8005], ["O", "6c", 0.116, 0.867, 0.1173]], "relaxed_in": "r²SCAN", "starting_structure": "a calculated one from the Materials Project"}, "values": {"largest_longitudinal_e_C_per_m2": 1.44, "largest_longitudinal_d_pC_per_N": 21.1, "largest_shear_d_pC_per_N": 39.9, "size_of_hydrostatic_d_pC_per_N": 1.0, "largest_longitudinal_g_mV_m_per_N": 53.7, "largest_thickness_coupling_k2_percent": 5.7, "largest_shear_thickness_coupling_k2_percent": 9.8, "largest_clamped_film_e31f_C_per_m2": 1.42, "largest_harvesting_figure_GPa": 5.7, "e_C_per_m2": {"e11": 0.52, "e15": -0.95, "e31": -0.82, "e33": 1.44}, "d_pC_per_N": {"d11": 9.9, "d15": -34.6, "d31": -8.1, "d33": 15.3}, "elastic_constants_GPa": {"C11": 89.2, "C12": 28.3, "C13": 8.6, "C33": 103, "C44": 28.8, "C15": 2.3}}, "ground_state": {"method": "r²SCAN", "program": "dft", "energy_above_hull_meV_per_atom": 35, "magnetic_order": "none"}, "notes_on_the_results": {"notes": ["The longitudinal e is largest in size along c, at +1.44 C/m². Of that, +0.69 comes from the electrons with the atoms held, and +0.75 from the atoms' shifts, to which the vibration at 113 cm⁻¹ (89% Bi and 11% O, by kinetic energy) gives +1.31.", "A plate's most nearly longitudinal thickness vibration has a coupling k² of up to 5.7%, with the plate's normal along c. Along it, the static permittivity with the cell held is 37.3, and the stiffness against stretching is 103 GPa. A shear thickness vibration's k² is up to 9.8%, with the normal along the lattice's [1 −1 0]. Its motion is along (x, y, z) = (−0.37, −0.63, 0.68), with an e of 1.03 C/m² in size and a stiffness at zero field of 27.4 GPa. The static permittivity along that normal is 40.1.", "In a film that its substrate holds in the plane, the transverse coefficient e₃₁,f, which is the charge on its faces for a stretch in the plane, is up to 1.42 C/m² in size, with the film's normal along (x, y, z) = (−0.62, −0.62, 0.48). With that normal, e₃₁,f is +1.42 C/m² for a stretch along (x, y, z) = (0.29, 0.39, 0.88), against −0.59 for one across that. Of the +1.42, +0.32 comes from the electrons with the atoms held, and +1.10 from the atoms' shifts. The harvesting figure e₃₁,f²/ε is up to 5.7 GPa, with the normal along (x, y, z) = (0.87, 0.00, 0.49), where the film's relative permittivity is 39.8.", "In size, the largest longitudinal d is 21.1 pC/N, along (x, y, z) = (−0.91, 0.00, 0.42). The largest voltage coefficient g of a plate with electrodes on its faces, which is d over the free crystal's permittivity, both along its normal, is 53.7 mV m/N, along (x, y, z) = (−0.90, 0.00, 0.43). The largest shear coefficient of any cut is 39.9 pC/N in size, with the field along the lattice's [1 −1 0], and the shear in a plane that contains the field. The hydrostatic coefficient, which is the polarisation that an equal pressure on all sides gives, is 1.0 pC/N in size. For a field along the polar axis, in whichever sense gives the larger result, the least of the three principal strain coefficients is −8.1 pC/N.", "The lowest vibration at Γ, at 17 cm⁻¹, is too near zero to tell whether the crystal would distort.", "The remaining notes are on the crystal's structure and ground state.", "The crystal lies 35 meV per atom above another structure of this formula, a measured one (COD 1526458) in space group P2_1/c.", "Without spin–orbit coupling, a wide gap in r²SCAN of an oxide of Bi is typically within about 10% of the measured edge of absorption."]}, "run_times": {"this_property": ["r²SCAN DFPT Γ-point phonons, permittivity and Born charges with their ground state (20 atoms, 80 k-points, further k-points of its own for the field's response): 1.9 min on 16 vCPUs (AMD EPYC).", "r²SCAN single point with Berry-phase polarisation, 5 runs (20 atoms, 4×4×4 k-mesh): 57 to 94 s each on 4 vCPUs (AMD EPYC), summing to 6.7 min.", "Together these used 57 vCPU-minutes."]}}